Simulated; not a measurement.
{"formula": "CaIr3Si2", "space_group": "P6/mmm", "property": "optical response and colour of a metal", "method": {"name": "r²SCAN", "program": "dft", "known_error": "In our tests on 21 metals, its reflectance near 633 nm missed the measured one by 4 percentage points in the median, but by 19 to 28 in copper, TiN and AuAl₂, and in an earlier test by 38 in VN."}, "notes": ["The spectrum is that of independent particles, without local fields or spin–orbit coupling. The free electrons' damping isn't calculated, but taken as 0.1 eV. The transitions between bands are smeared by 0.1 eV, and their lifetimes, which would smooth peaks and dips, are left out.", "The lowest plasmon is taken as the first energy at which ε₁ rises through zero with an ε₂ under 2, or under 5 if that zero is sharp. The strongest peak of energy loss can lie far higher. Over 8 eV ε₁ often grazes zero, so the plasmon can be many eV wide, and another zero could have counted. Its energy hasn't been tested against measurement."], "structure": {"cell": {"a": 5.59, "c": 3.61}, "sites": [["Ca", "1a", 0, 0, 0], ["Ir", "3g", 0.5, 0, 0.5], ["Si", "2c", "1/3", "2/3", 0]], "relaxed_in": "r²SCAN", "starting_structure": "a calculated one from the Alexandria database"}, "values": {"unscreened_plasma_energy_of_free_electrons_eV": 6.38, "least_unscreened_plasma_energy_over_polarisations_eV": 3.52, "polarisation_of_plasmon_and_onset": "along c", "lowest_plasmon_eV": 19.25, "interband_onset_eV": null, "reflectance_percent": {"450 nm": 60, "550 nm": 58, "633 nm": 60, "650 nm": 62}, "permittivity_at_633_nm": {"ε1": -5.2, "ε2": 10}, "dip_in_reflectance": {"wavelength_nm": 560, "reflectance_percent": 57}, "interband_ε2": {"0.5 eV": 22, "0.75 eV": 19, "1 eV": 31, "1.25 eV": 20, "1.5 eV": 13, "2 eV": 9.8, "3 eV": 7.5, "5 eV": 5.3}, "plasmonic_quality_−ε1/ε2_at_633_nm": 0.5, "colour_CIELAB": {"L*": 81, "a*": -1, "b*": 0, "C*": 1}, "sunlight_absorbed_by_an_opaque_piece_percent": 36, "daylight_through_a_10_nm_film_percent": 30, "width_of_hyperbolic_range_eV": 0.0, "absorption_of_a_small_sphere_in_water_um2_per_um3": {"400 to 700 nm": 22, "700 to 1350 nm": 4.3}, "mean_interband_ε2_from_800_to_2500_nm": 21}, "ground_state": {"method": "r²SCAN", "program": "dft", "energy_above_hull_meV_per_atom": 62, "magnetic_order": "none"}, "notes_on_the_results": {"notes": ["A reflectance is a flat surface's at normal incidence, and the colour is that of its mirror reflection in daylight. They and ε are means over polarisations. The film is free-standing, and the sunlight is AM1.5G. The sphere is far smaller than the wavelength, and a value for a range is a mean over photon energy. The dip is the lowest clear local minimum from 390 to 750 nm, and its place is only rough.", "The crystal is so anisotropic that the film is calculated from the whole tensor of ε, and not from its mean. The film's value is the daylight that passes through flat grains which are much wider than the wavelength, averaged over all their orientations, for unpolarised light that falls face on. A single crystal 10 nm thick would pass 25 to 37%, depending on its orientation. A film whose grains are far smaller than its thickness would pass 31%, by Bruggeman's effective medium. We haven't tested either model of the grains against a measured film, and grains of a size between them can give a value outside both.", "The free electrons' plasma energy is 6.38 eV (3.5 across c and 9.9 along c). The plasmon is given for light polarised along c, where the crystal conducts best. That polarisation's ε₁ first rises through zero at 4.20 eV, but with an ε₂ of 5.0 that is too damped to count as a plasmon. The lowest zero that is sharp, or has little loss, is the plasmon at 19.25 eV.", "Up to 8 eV, the mean ε₂ of the transitions between bands has local peaks of 32 at 1.0 eV and 14 at 2.5 eV. For light polarised along c, the ε₂ of the transitions between bands is already over 1 at 0.3 eV, the lowest energy that is looked at, so no onset is given. A clear window, in which it stays under 1 just above the plasmon, is looked for only where the plasmon lies under 5 eV.", "At 633 nm, by axis, ε is 2.4 + 14i across c and −20 + 4.1i along c. Depending on the polarisation, it reflects 45% across c and 92% along c, a contrast of 48 points by the unrounded values.", "Between 0.5 and 5 eV, a small sphere of it in water absorbs with its most prominent peak at 4.16 eV, where its cross-section for each volume is 54 μm² per μm³ and ε is −0.22 + 4.9i for the polarisation that absorbs most. The sphere's plasmon needs ε₁ near −3.5 and a small ε₂.", "From 3.24 eV to 4.20 eV, ε₁ is negative for one polarisation and positive for another, and that is the widest of several such stretches. But to count as hyperbolic it has to be larger in size than ε₂ in both, and no such range is 0.05 eV wide. Within that stretch it comes nearest at 3.92 eV, where ε is 1.3 + 7.6i across c and −1.5 + 5.5i along c."]}, "run_times": {"this_property": ["r²SCAN single point with independent-particle optics (6 atoms, 768 k-points, 87 bands, k·p interpolation between the k-points): 46 s on 4 vCPUs (AMD EPYC)."]}}